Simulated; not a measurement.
{"formula": "LaMgNi", "space_group": "P-62m", "property": "Bader charges", "method": {"name": "r²SCAN, with Bader's analysis of the density", "program": "our DFT code", "known_error": "In our tests on over 100 crystals, our DFT code's and VASP's mean charges of an element differed by 0.01 e in the median, and by about 0.3 e at most, in perchlorates, where our DFT code's match a calculation with all the electrons."}, "notes": ["Sites are numbered by element in the order of the structure's list, and are given only where an element's atoms differ by 0.05 e or more.", "A Bader charge is not an oxidation state: in a salt it's usually smaller, and in an alloy it also counts how the atoms share the space.", "Our own script averages the atoms' charges, and gives any maximum of the density on a bond between two like atoms of a non-metal or metalloid to those atoms.", "Electrons between the atoms, as in an electride, count as an atom's unless the density has a maximum there."], "structure": {"cell": {"a": 7.62, "c": 3.973}, "sites": [["La", "3f", 0.421, 0, 0], ["Mg", "3g", 0.7697, 0, 0.5], ["Ni", "1a", 0, 0, 0], ["Ni", "2d", "1/3", "2/3", 0.5]], "relaxed_in": "r²SCAN", "starting_structure": "a calculated one from the Alexandria database"}, "values": {"mean_charges_e": {"La": 1.09, "Mg": 1.2, "Ni": -2.29}, "charges_of_unlike_sites_e": {"Ni1": -3.02, "Ni2": -1.92}, "mean_basin_volumes_Å3": {"La": 25.2, "Mg": 9.4, "Ni": 32.1}}, "ground_state": {"method": "r²SCAN", "program": "our DFT code", "energy_above_hull_meV_per_atom": 12, "magnetic_order": "none"}, "run_times": {"this_property": ["Our DFT code, r²SCAN single point with Bader charges (9 atoms, 637 k-points): 55 s on 4 vCPUs (AMD EPYC)."]}}